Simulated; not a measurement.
{"formula": "Ca2Pd3Sb", "space_group": "R-3m", "property": "electric field gradients and quadrupole couplings", "method": {"name": "r²SCAN", "program": "our DFT code", "known_error": "In our tests on 74 crystals, 83 quadrupole couplings of various elements lay typically 10% from the measured ones, and within 25% four times in five, though small ones can be far off."}, "notes": ["The gradients are for atoms at rest. Vzz is the tensor's principal value of largest size. A coupling is the size of eQVzz/h, for the isotope's tabulated quadrupole moment Q (Stone, IAEA, INDC(NDS)-0833, 2021).", "Spin–orbit coupling is left out, which can move the gradients at and beside Sb. In our tests it moved some heavy elements' by next to nothing, and Bi's in Bi₂Se₃ by over half.", "The gradient at Pd is what is left of large parts that cancel. In our repeats of gradients over 0.3 × 10²¹ V/m² that passed our other checks, our DFT code's and VASP's sizes differed by over a quarter at 3 of 36 sites of Pd and 12 of 55 of Pt."], "caution": "Some of these results are doubtful; see the notes after them.", "structure": {"cell": {"a": 5.669, "c": 13.074}, "sites": [["Ca", "6c", 0, 0, 0.3746], ["Pd", "9d", 0.5, 0, 0.5], ["Sb", "3a", 0, 0, 0]], "relaxed_in": "r²SCAN", "starting_structure": "a calculated one from the Alexandria database"}, "values": {"sites": {"Ca": {"Vzz_1e21_V_per_m2": -0.61, "asymmetry": 0.0, "isotope": "43Ca", "quadrupole_coupling_size_MHz": 0.601, "highest_NQR_line_MHz": 0.129}, "Pd": {"Vzz_1e21_V_per_m2": -7.24, "asymmetry": 0.01, "isotope": "105Pd", "quadrupole_coupling_size_MHz": 115, "highest_NQR_line_MHz": 34.6}, "Sb": {"Vzz_1e21_V_per_m2": 8.09, "asymmetry": 0.0, "Vzz_axis": "along c", "isotope": "121Sb", "quadrupole_coupling_size_MHz": 106, "highest_NQR_line_MHz": 31.9}}}, "ground_state": {"method": "r²SCAN", "program": "our DFT code", "energy_above_hull_meV_per_atom": 39, "magnetic_order": "none"}, "notes_on_the_results": {"notes": ["By Löwdin's projections, Sb's p orbital along the axis of Vzz holds 1.13 electrons, and the two across it 1.27 each on average. These counts move charge from anions to cations, so they compare only between sites with like neighbours, and to about 0.03 electron. In our tests an imbalance of under 0.2 electron followed the gradient poorly.", "At Ca and Pd, a coarser mesh of k-points may change the gradient by up to a quarter, or by 0.04 × 10²¹ V/m² where it is small."]}, "run_times": {"this_property": ["Our DFT code, r²SCAN single point with electric field gradients (6 atoms, 15×15×15 k-mesh): 8 s on 16 vCPUs (AMD EPYC).", "Our DFT code, r²SCAN single point with electric field gradients (6 atoms, 12×12×12 k-mesh): 30 s on 4 vCPUs (Intel Xeon).", "Our DFT code, r²SCAN single point (6 atoms, 9×9×9 k-mesh): 19 s on 4 vCPUs (Intel Xeon).", "Together these used 5.4 vCPU-minutes."]}}